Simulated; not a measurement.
{"formula": "TiPdP", "space_group": "Pnma", "property": "magnetic moments under pressure", "method": {"name": "r²SCAN, from cells of slightly less and more volume with the shape and atoms relaxed, at 0 K", "program": "dft", "known_error": "In our tests of r²SCAN on three strongly magnetic metals, the net moment's fall with pressure was within 12% of the measured one in two of them, but three times too small in YFe₂, and in 29 crystals whose d ln m/d ln V was 1 or more, another meta-GGA found no magnetic order in half, and typically differed by a factor of two in the rest."}, "notes": ["The remaining notes are on the crystal's structure and ground state.", "r²SCAN can give a metal moments that are too large, or that the real one lacks, and can choose the wrong order."], "caution": "The crystal's structure or ground state is in some doubt; see the notes after the results.", "structure": {"cell": {"a": 6.268, "b": 3.743, "c": 7.351}, "sites": [["Ti", "4c", 0.0333, 0.25, 0.1701], ["Pd", "4c", 0.1445, 0.25, 0.5647], ["P", "4c", 0.2452, 0.25, 0.8747]], "relaxed_in": "r²SCAN", "starting_structure": "a calculated one from the Alexandria database"}, "values": {"log_moment_slope_with_log_volume": 3.09, "hydrostatic_bulk_modulus_GPa": 169}, "ground_state": {"method": "r²SCAN", "program": "dft", "energy_above_hull_meV_per_atom": 12, "magnetic_order": "ferromagnetic", "kind_of_order_is_decided_in_this_method": false}, "notes_on_the_results": {"notes": ["With 2% less and more volume (steps of 0.02 in ln V), and the shape and atoms relaxed, in the same magnetic order, the pressure changes by +3.53 and −3.23 GPa, which is a bulk modulus of 169 GPa. Each 1% of volume changes a by 0.37%, b by 0.39% and c by 0.25%.", "The integral of the spin density's size, which is 0.30 μB per atom, changes by −7.23% when squeezed and by +5.15% when stretched, so d ln m/d ln V is 3.09. The net moment changes by −0.054 and +0.037 μB per formula unit.", "The remaining notes are on the crystal's structure and ground state.", "The magnetic order is undecided, since the lowest states are too close to rank with confidence."]}, "run_times": {"this_property": ["r²SCAN relaxation in a fixed cell, 8 runs (12 atoms, 500 k-points, spin-polarised): from 24 s (2 steps) to 63 s (4 steps) on 16 vCPUs (AMD EPYC), summing to 5.3 min."]}}